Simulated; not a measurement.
{"formula": "C6O3N6", "space_group": "P2_1", "property": "band gap's change with temperature", "method": {"name": "the non-adiabatic theory of Allen, Heine and Cardona, with r²SCAN's electrons and harmonic phonons from displaced atoms in a supercell", "program": "VASP 6.6.1, with our DFT code for the Born charges and the electronic permittivity; UPET 0.3.1 for the learned potentials; phonopy 4.13.0 to test the phonons; and our own scripts for the force constants, the longest polar waves and Fröhlich's estimate", "known_error": "In our tests on tetrahedral group IV, III–V and II–VI semiconductors, 12 slopes near 300 K were typically 12% off measurement, mostly too gentle, and 15 zero-point shifts 40% off (most against the values in Miglio et al., arXiv:2011.12765), mostly too large in size, but other crystals may err far more: in LiH the method missed nearly all of the gap's measured fall from 0 to 300 K."}, "notes": ["The phonons were calculated in one supercell, of 60 atoms and with one wave vector for its electrons, and interpolated to a mesh of 16×10×8, with a correction for longer polar waves.", "A broadening of the levels by 20 meV leaves the polar phonons' part of the slope unsure by about 20%, and usually too steep.", "The interpolation has the atoms' dipoles but not their quadrupoles, which overstates the piezoelectric coupling to sound, and can steepen the gap's fall by a few hundredths of a meV/K.", "Each shift, and each change of the cell, is from the static crystal, whose atoms are at rest. A band edge's shift is positive upward in energy. The edges' wave vectors are the ground state's, and a real or warm crystal may order its valleys otherwise. Excitons, spin–orbit coupling and the phonons' anharmonicity are left out.", "The vibrations are calculated without rVV10, in the cell that was relaxed with it.", "Fröhlich's binding, αħω, is what the field of the polar phonons alone would give a carrier at its band edge, and is only for comparison. Its mass is the square of the mean of √m over directions and over the edge's bands, a polar phonon's energy from the edge.", "A band edge's k is in the reciprocal vectors of the cell that is given.", "The remaining notes are on the crystal's structure and ground state.", "In a crystal of molecules, the gap in r²SCAN+rVV10 was typically 35 to 45% narrower than by G₀W₀ in our tests."], "caution": "Some of these results are doubtful; see the notes after them.", "values": {"slope_at_300_K_meV_per_K": null, "zero_point_shift_meV": null, "shift_at_300_K_meV": null}, "structure": {"cell": {"a": 5.828, "b": 7.485, "c": 9.027, "beta": 107.62}, "sites": [["C", "2a", 0.0178, 0, 0.391], ["C", "2a", 0.0826, 0.7106, 0.931], ["C", "2a", 0.1374, 0.2012, 0.196], ["C", "2a", 0.172, 0.109, 0.3381], ["C", "2a", 0.3387, 0.1188, 0.848], ["C", "2a", 0.4234, 0.6833, 0.0842], ["O", "2a", 0.0988, 0.8251, 0.048], ["O", "2a", 0.505, 0.2497, 0.3253], ["O", "2a", 0.477, 0.5997, 0.448], ["N", "2a", 0.1082, 0.4068, 0.5673], ["N", "2a", 0.1475, 0.0608, 0.7983], ["N", "2a", 0.2771, 0.6187, 0.9463], ["N", "2a", 0.3342, 0.2819, 0.1915], ["N", "2a", 0.3283, 0.8072, 0.1503], ["N", "2a", 0.4, 0.1383, 0.4246]], "relaxed_in": "r²SCAN+rVV10", "starting_structure": "a measured one from the Crystallography Open Database"}, "ground_state": {"method": "r²SCAN+rVV10", "program": "our DFT code", "energy_above_hull_meV_per_atom": 736, "band_gap_eV": 2.89, "magnetic_order": "none"}, "notes_on_the_results": {"notes": ["No value is given.", "In r²SCAN a phonon branch is imaginary or nearly so between the wave vectors that were calculated.", "Either the crystal is close to a distortion or the interpolation fails, and harmonic averages can't be trusted.", "With harmonic phonons, O would move by over 0.25 Å along each axis at 300 K, which is too far for this theory. That rests on its softest modes, which depend on the functional and the supercell.", "The run's numbers follow all the same, and may be far off.", "Relaxed again for the vibrations, in the same cell, the atoms move by up to 0.01 Å.", "At a fixed lattice, zero-point motion moves the valence edge (at Γ) by +160 meV and the conduction edge (at the zone-boundary point k = (0.5, 0, 0)) by −161, and so the gap by −321.", "At 300 K these are +363, −174 and −537 meV.", "For comparison, the long-range field of polar phonons alone would bind a hole by 105 meV (α = 3.1, with ⟨√m⟩² = 7.6 electron masses), and an electron by 64 meV (α = 1.8, with ⟨√m⟩² = 2.8 electron masses).", "That is Fröhlich's αħω, with ε∞ = 2.8, ε₀ = 3.2 and a mean polar phonon of 37 meV.", "The phonons' mean energy is 90 meV.", "The atoms' root mean square displacements along one axis at 0 and 300 K are, in pm: C 7.0 and 21.7; N 8.0 and 24.7; O 8.0 and 26.6.", "The crystal distorts, or has imaginary modes at rest or under a slight strain, in the learned potential PET-OMAD, which relaxes the structure in place of DFT.", "The thermal expansion is left out, since in the learned potential PET-MAD, which relaxes the structure in place of DFT, the crystal's phonons, averaged over its pulls and pushes, have an imaginary mode of 9i cm⁻¹.", "It may be unstable, or turn so under a slight strain, but a potential can also invent such a mode.", "Without the expansion there are no totals.", "At a fixed lattice, the gap changes by −0.928 meV/K near 300 K.", "None of these shifts is settled.", "Halving that mesh moves the shifts at 0 and 300 K by 5 and 29 meV, and the slope by 0.08 meV/K.", "Some phonons come out imaginary or next to zero from the interpolation, and the imaginary ones are left out.", "C, N and O move so far that anharmonicity, which is left out, probably matters at 300 K.", "In VASP's runs for the vibrations, the gap between the wave vectors of the ground state's edges is 2.86 eV before any shift.", "The learned potential has no dispersion forces, which layers, chains and molecules need, and that may be why its expansion fails.", "The modes that shift and turn its separate parts are therefore rough, and so is the slope, which they feed.", "A crystal of separate atoms or molecules may melt or evaporate below 300 K, and the calculation holds this one at its static structure all the same.", "The remaining notes are on the crystal's structure and ground state.", "Its volume ends 7% smaller than in the measured structure from which it began. The calculation leaves out thermal and zero-point expansion."]}, "run_times": {"this_property": ["Our DFT code, r²SCAN single point (30 atoms, 24 k-points): 17 s on 4 vCPUs (Intel Xeon).", "Our DFT code, r²SCAN DFPT permittivity and Born charges with their ground state (30 atoms, 24 k-points, 32-point k-mesh for the field's response in a reduced basis): 1.9 min on 16 vCPUs (Intel Xeon).", "The learned potential PET-OMAD, relaxation (30 atoms): 39 s on 16 vCPUs (AMD EPYC).", "The learned potential PET-MAD, relaxation, and quasi-harmonic phonons in supercells (30-atom unit cell): 8.7 min on 16 vCPUs (AMD EPYC)."]}}